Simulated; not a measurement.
{"formula": "Nb0.5Ti0.5C", "space_group": "Fm-3m", "property": "random alloy", "of": {"alloy": "Nb1-xTixC", "x": 0.5}, "method": {"name": "r²SCAN on a special quasirandom cell of 60 atoms, at 0 K and without the entropy of mixing", "program": "The DFT code, and icet 4.0 for the arrangement", "known_error": "We have no test on such alloys, and in our tests on eight alloys of two metals, the mixing energy missed the measured or fitted one by 17 meV per atom on average, and by 48 in Cu–Au."}, "notes": ["Neither end member was found to have moments, and the cell was calculated without spin.", "The distances are means over each shared site's 6 nearest atoms.", "The formation energy is relative to ω-Ti (lower in r²SCAN than its usual form), bcc Nb and graphite."], "caution": "Some of these results are doubtful; see the notes after them.", "values": {"mixing_energy_meV_per_atom": -30.4, "interaction_parameter_eV_per_shared_site": -0.243, "formation_energy_eV_per_atom": -0.839, "density_g_per_cm3": 6.38, "volume_Å3_per_atom": 10.72, "volume_above_vegards_law_percent": 0.3, "mean_nearest_neighbour_distances_Å": {"Nb–C": 2.22, "Ti–C": 2.19}}, "structure": {"cell": {"a": 4.41}, "sites": [[{"Nb": 0.5, "Ti": 0.5}, "4a", 0, 0, 0], ["C", "4b", 0.5, 0.5, 0.5]], "relaxed_in": "r²SCAN", "starting_structure": "one between the relaxed NbC and TiC, both begun in the structure of NbC, which is a measured one from the Crystallography Open Database"}, "ground_state": {"method": "r²SCAN", "program": "dft", "energy_above_hull_meV_per_atom": 8}, "notes_on_the_results": {"notes": ["By a learned potential, NbC would distort in this structure and gain 1 meV per atom. Its energy and volume leave that out, while the alloy's cell was free to distort, so the mixing energy may be too low, and the departure from Vegard's law may be the distortion's.", "Among measured and predicted phases the hull is of TiNbC2 (I4_1/amd), and lies 38 meV per atom below the end members in this structure, from which the mixing energy is taken.", "The mixing energy takes the end members on the cell's own k-points, and would be −29.9 meV per atom with them on their usual meshes. In our tests on small cells of metals, the k-points left errors of up to 4 meV per atom in the mixing energy.", "The structure is the supercell's average, in NbC's symmetry, and the atoms lie up to 0.04 Å from its sites. A learned potential took the relaxation's first steps, and DFT finished it.", "The crystal lies 8 meV per atom above another structure of this formula, one from our own calculations in space group I4_1/amd. That structure has a formation energy of −0.846 eV per atom and 10.7 Å³ per atom, and is listed with 8 atoms in its primitive cell. On its own mesh of k-points, that structure's gap is zero in r²SCAN."]}, "run_times": {"this_property": ["r²SCAN single point, 10 runs (2 atoms): from 2 s (13×13×13 k-mesh, spin-polarised, light settings) to 28 s (5,400 k-points) on 4 vCPUs (AMD EPYC), summing to 85 s.", "r²SCAN single point (60 atoms, 180 k-points): 3.6 min on 16 vCPUs (AMD EPYC).", "r²SCAN relaxation, 4 runs (2 atoms): from 3 s (21×21×21 k-mesh, 2 steps) to 7 s (22×22×22 k-mesh, 4 steps) on 4 vCPUs (AMD EPYC), summing to 20 s.", "r²SCAN relaxation (60 atoms, 80 k-points, 5 steps): 2.4 min on 16 vCPUs (AMD EPYC).", "r²SCAN single point with band energies, 2 runs (2 atoms, bands at 298 k-points): 3 s (12×12×12 k-mesh) and 4 s (13×13×13 k-mesh) on 4 vCPUs.", "The learned potential PET-MAD, first guess at the structure, which DFT may not use (2 atoms): 11 s on 4 vCPUs (Intel Xeon).", "The learned potential PET-MAD, relaxations of the shaken end members, with the choice of their supercell (60 atoms): 36 s on 4 vCPUs (Intel Xeon).", "icet and the learned potential PET-MAD, search for a special quasirandom structure, and its relaxation to start DFT from (60 atoms): 21 s on 4 vCPUs (Intel Xeon).", "Together these used 1.8 vCPU-hours.", "Its runs, timed or not, include those on its pure end members."]}}